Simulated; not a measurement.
{"formula": "Y3InO6", "space_group": "R-3", "property": "point defect", "of": {"defect": "Y on In's site", "site": ["In", "3b", 0, 0, 0.5]}, "method": {"name": "r²SCAN supercell at one k-point, searched from several starting structures in PBEsol, corrected for its size, and set against HSE06's band edges", "program": "VASP 6.6.1, with our DFT code for the band edges and the permittivity, and pydefect 0.10.1 for the correction", "known_error": "This sort of defect wasn't checked systematically, but donors' levels deeper than 0.1 eV were 0.4 eV from measured ones on average, and anion vacancies' 0.6 eV; formation energies were 0.5 eV off for Schottky and Frenkel pairs, nearly all in halides, and a like calculation of neutral oxygen vacancies was 0.8 eV off."}, "notes": ["O₂ is taken as no richer than at 1000 K and 1 bar, and all else is at 0 K.", "An electron that might trap itself beside it wasn't sought. This Y has its usual valence at a charge of 0, so at −2 the last electrons may be trapped on the host's atoms beside it. Only the nearest neighbours are listed, so longer bonds may be left out. HSE06 often makes so wide a gap too narrow, by a few tenths of an eV or, in the widest, by over 2 eV, so levels may lie further from one edge or both than is given, and one just inside the true gap may be missed. The edges' error also passes into the formation energies of charged states, and of those with a shallow or localised carrier.", "The remaining notes are on the crystal's structure and ground state.", "The gap in r²SCAN is typically 20 to 30% too narrow, by our tests."], "caution": "Some of these results are doubtful; see the notes after them.", "structure": {"cell": {"a": 9.52, "c": 11.063}, "sites": [["Y", "18f", 0.0407, 0.2665, 0.2065], ["In", "3a", 0, 0, 0], ["In", "3b", 0, 0, 0.5], ["O", "18f", 0.0267, 0.2136, 0.4028], ["O", "18f", 0.028, 0.1872, 0.8752]], "relaxed_in": "r²SCAN", "starting_structure": "a calculated one from the Alexandria database"}, "values": {"host_band_gap_eV": 5.2, "stable_charges": [0], "further_charges_may_be_stable": true, "transition_levels": [], "formation_energy_with_fermi_level_at_valence_band_top_eV": {"0": -0.12}, "formation_energy_with_fermi_level_in_mid_gap_eV": -0.12, "growth_for_these_energies": {"favours_the_defect": "most", "chemical_potentials_from_elements_at_0_K_eV": {"Y": -5.05, "In": 0.0}, "in_equilibrium_with": ["the phases into which the crystal would decompose, in its place", "solid In₂O₃ from the Materials Project", "solid Y₂O₃ from the Materials Project"]}}, "ground_state": {"method": "r²SCAN", "program": "our DFT code", "energy_above_hull_meV_per_atom": 9, "magnetic_order": "none"}, "notes_on_the_results": {"notes": ["Its formation energy is below zero at every Fermi level, so either the crystal takes up this defect in bulk, or a competing phase that would limit it isn't listed.", "Charges from +2 to −2 were calculated, in a supercell of 60 atoms whose images lie 9.5 Å apart. There, at one mean-value k-point, away from Γ, VASP relaxed 17 defect structures with PBEsol, and then, with r²SCAN, the best at each charge that the defect held. A relaxation stops, often at its first step in the second functional, once it is predicted to gain under 4 meV more in the first or 8 meV in the second, and that gain is counted. One that runs out of steps may have up to 50 meV left. The size correction (after Kumagai and Oba) uses a static permittivity of 10.5 to 12.1 by axis. Of two sites it is on the one that is lowest at a charge of 0, by 0.41 eV in PBEsol. Its other charges were started only there, and on another site its levels may differ.", "Aligned by the mean electrostatic potential, HSE06's valence-band top lies 0.73 eV below r²SCAN's, and its conduction-band bottom 0.24 eV above r²SCAN's, whose gap is 4.23 eV with the supercell's settings. Unless it is said below, a deep level stays put while those edges move, so its depth changes by that edge's shift.", "At a charge of 0, it has 6 O at 2.27 Å, where In had 6 O at 2.20 Å. At a charge of −2, it has 6 O at 2.24 Å, where In had 6 O at 2.20 Å. At a charge of +1 the defect has the localised hole. It is shared by two O, which close from 2.84 to 2.63 Å and hold 40% and 18% of its orbital.", "These energies put the crystal 9 meV per atom above its competing phases of other formulas, which is within the functional's error, so it is taken as level with them, which narrows the chemical potentials' range or fixes them.", "The following capture's numbers are only for information, and aren't settled, since the energy of one of its two charges isn't. At a charge of +1 the defect can capture an electron from the conduction-band bottom, which frees 4.81 eV. The atoms then move, by 1.9 amu^½ Å in mass-weighted distance, and give 0.83 eV to phonons, so the emission peaks at 3.97 eV. Of that relaxation, 0.32 eV is the correction for the cell's size, mostly for the ions' polarisation beyond it. The motion and its forces are only those within the cell. By the forces that set off that motion, the phonons' mean energy is 51 meV, and so the Huang–Rhys factor is 16. That makes the band 0.49 eV wide at half its height in the cold, and 0.56 eV at 300 K. The two states' parabolas cross 4.7 eV up, which is the classical barrier to capture without light. Any error in HSE06's gap passes into these energies.", "These further numbers aren't settled. With a calculated band mass of 2.5 free-electron masses, a hydrogen-like model would bind the hole at a charge of −1 by roughly 1 eV, though it doesn't hold for so tight an orbit.", "At a charge of −2, but for the move of the conduction-band bottom to HSE06's, electrons are bound hardly more deeply than in the perfect crystal, if at all, and may lie on the host. So that charge isn't counted. A hole traps itself beside it by 0.40 eV, and in the perfect crystal by 0.44 eV, so the defect hardly binds it, and the energy and levels at a charge of +1 aren't counted. Whether a charge more negative than 0 is stable isn't known, since that turns on an energy that this method can't give.", "These numbers aren't settled, and are only for information. With the Fermi level at the valence-band top, the formation energy came out at 0.53 eV at a charge of +2, −0.51 eV at +1 and 9.79 eV at −2. A localised carrier's energy is from an orbital of the distorted cell without it, and moves with its band edge from r²SCAN to HSE06. Counted from the valence-band top, the runs put the level (+1/0) at 0.40 eV and the level (0/−2) at 4.96 eV.", "The remaining notes are on the crystal's structure and ground state.", "Learned potentials relaxed some other structures of this formula and put them higher, and DFT didn't calculate them, so one may still be lower."]}, "run_times": {"this_property": ["Our DFT code, r²SCAN single point (20 atoms, 32 k-points): 5 s on 4 vCPUs (AMD EPYC 9R45).", "Our DFT code, HSE06 single point with band energies (20 atoms, 3×3×3 k-mesh, bands at 2 k-points): 82 s on 16 vCPUs (AMD EPYC).", "Our DFT code, r²SCAN single point with band energies (20 atoms, 81 k-points, bands at 4 k-points): 15 s on 4 vCPUs (Intel Xeon Platinum 8259CL).", "Our DFT code, r²SCAN DFPT Γ-point phonons, permittivity and Born charges with their ground state (20 atoms, 32 k-points, further k-points of its own for the field's response): 24 s on 16 vCPUs (AMD EPYC).", "pydefect, finite-size charge corrections, 19 runs: 2 to 5 s each on 4 vCPUs (AMD EPYC), summing to 47 s.", "Its runs, timed or not, include those on the perfect crystal, and any on an element, but not those behind its hull of competing phases."]}}